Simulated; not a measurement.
{"formula": "Cu2ZnSiS4", "space_group": "Pmn2_1", "property": "barrier to an ion's migration", "of": {"ion": "Cu", "charge": 1, "mechanism": "vacancy", "path": "the easiest that leads in all three directions"}, "method": {"name": "r²SCAN in a supercell, on paths from nudged elastic bands in the learned potential PET-MAD", "program": "The DFT code, with UPET 0.3.1 and ASE 3.30 for the paths"}, "notes": ["The barrier is the least energy, above the lowest form of one isolated vacancy, at which the hops that were found join into one network in three directions. The energy to make the vacancy, its binding to other defects, and zero-point motion are left out.", "The supercell has 64 atoms and repeats every 11.5 Å, with the crystal's lattice held. The vacancy is made by removing Cu⁺, against a uniform background charge, so no polaron goes with it.", "The potential's own values and the size corrections come from structures that the learned potential PET-MAD relaxed and DFT didn't. The potential was trained on r²SCAN, and has no notion of charge.", "Each energy has its own size correction, for the strain between the defect and its periodic copies, which the potential finds in a cell of 256 atoms.", "Fixed settings of the search for hops, unless a run says otherwise: BFGS relaxes the defect's forms to 0.015 eV/Å or for 150 steps, whichever comes first. A band starts with 5 to 9 images between its ends, and has springs of 1 eV/Å² and the improved tangent. FIRE moves it to 0.3 eV/Å or for 25 steps, and then, with its top image climbing and looser limits for the others, to 0.04 eV/Å or for 80 steps. A band that passes a resting place is split there. A top image that hasn't settled is then moved on its own, by BFGS. A hop is given up if its ends relax to other places, if over 0.12 eV/Å is left on its top image, or if an atom jumps over 2.2 Å between images. In a larger cell BFGS relaxes each form and saddle to 0.01 eV/Å or for 110 steps, with a saddle kept from moving along its band. Any band still running 120 minutes into the search is stopped, and so is any relaxation at 180 minutes.", "Fixed settings of DFT's correction of a hop: it takes up to 10 quasi-Newton steps, which start from the potential's force constants and move no atom over 0.2 Å. They end once the next is predicted to change the energy by under 0.02 eV, or 0.06 after the last that is allowed, and that change is added. A saddle whose first forces reach 0.15 eV/Å (rms) is also tested by a step off it, if any step is left.", "The remaining notes are on the crystal's structure and ground state.", "r²SCAN puts Cu's and Ag's filled d levels too high, so such a compound's gap is typically 0.6 to 1.1 eV too narrow, and can close."], "structure": {"cell": {"a": 7.311, "b": 6.411, "c": 6.116}, "sites": [["Cu", "4b", 0.248, 0.1718, 0], ["Zn", "2a", 0, 0.3482, 0.4907], ["Si", "2a", 0, 0.6703, 0.9897], ["S", "2a", 0, 0.3554, 0.8739], ["S", "2a", 0, 0.6803, 0.3405], ["S", "4b", 0.2371, 0.8341, 0.8712]], "relaxed_in": "r²SCAN", "starting_structure": "a measured one from the Crystallography Open Database"}, "values": {"barrier_in_all_three_directions_eV": 1.33, "hops_calculated_in_DFT": [{"between": "two Cu sites", "length_Å": 5.2, "saddle_above_the_lowest_form_eV": 1.33}], "neighbours_of_the_moving_ion": {"at_the_limiting_saddle": "3 S at 2.26 to 2.33 Å and 2 Zn at 2.49 to 2.77 Å", "nearest_other_atom_there": "Si at 2.71 Å", "nearest_S_there_had_they_not_moved": "2.18 to 2.33 Å", "nearest_S_when_it_is_on_its_lattice_site": "4 at 2.27 to 2.30 Å"}, "size_correction_in_the_barrier_eV": -0.04, "by_the_learned_potential_alone": {"barrier_in_all_three_directions_eV": 1.27, "energies_along_the_limiting_hop_without_size_correction_eV": [0.0, 0.22, 0.66, 1.04, 1.22, 1.3, 1.23, 1.03, 0.59, 0.2, 0.0], "limiting_hop_bows_by_Å": 0.3}}, "ground_state": {"method": "r²SCAN", "program": "dft", "energy_above_hull_meV_per_atom": 0, "magnetic_order": "none"}, "notes_on_the_results": {"notes": ["For the vacancy, DFT's energy is that of a structure which the potential relaxed and DFT didn't, since DFT's forces on it were already small. The path also needs 2 other kinds of hop, with lower saddles, which this calculation left to the potential.", "On the potential's vacancy and saddle, r²SCAN found forces of 0.05 eV/Å (rms). Relaxing the saddle in r²SCAN moved atoms by up to 0.07 Å. That took 1 step for the saddle.", "The easiest path, which crosses the crystal along c, takes 0.91 eV, by a calculation that rests partly on structures which only the potential relaxed.", "In the supercell the potential has 0.84 eV for the saddle that limits its own easiest path, and on the same structures, with no atom moved, a second potential, PET-OMat, has 0.86 eV.", "The search follows a limited number of forms and hops, and can miss a lower path. Of 7 candidate hops, all were followed to a saddle."]}, "run_times": {"this_property": ["The learned potential PET-MAD, relaxations and nudged elastic bands for a vacancy's hops (63 atoms, at least 7 paths, minima and saddles relaxed again with 255 atoms): 3.5 min on 16 vCPUs (AMD EPYC).", "The learned potential PET-MAD, finite-difference Hessian to precondition DFT's steps, 2 runs (63 atoms): 40 to 48 s each on 4 vCPUs (Intel Xeon).", "r²SCAN single point, 3 runs (63 atoms, 1 k-point, charged cell): 30 to 84 s each on 4 vCPUs (AMD EPYC), summing to 3.0 min.", "Together these used 74 vCPU-minutes."]}}